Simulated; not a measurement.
{"formula": "Ag2CdSiSe2S2", "space_group": "C2", "property": "point defect", "of": {"defect": "Eu on Cd's site"}, "method": {"name": "r²SCAN supercell at one k-point, searched from several starting structures in PBEsol, corrected for its size, and set against HSE06's band edges", "program": "VASP 6.6.1, with our DFT code for the band edges and the permittivity, and pydefect 0.10.1 for the correction", "known_error": "Levels of a 4f shell weren't checked against measurement, but in r²SCAN Eu's lay 1.1 and 2.9 eV nearer the valence band, in two crystals, than an empirical model of spectra puts them; formation energies were 0.5 eV off for Schottky and Frenkel pairs, nearly all in halides, and a like calculation of neutral oxygen vacancies was 0.8 eV off."}, "notes": ["Charges from +1 to −1 were calculated, in a supercell of 48 atoms whose images lie 10.8 Å apart. There, at one mean-value k-point, away from Γ, VASP relaxed twelve defect structures with PBEsol, and then, with r²SCAN, the best at each charge that the defect held. A relaxation stops, often at its first step in the second functional, once it is predicted to gain under 4 meV more in the first or 8 meV in the second, and that gain is counted. One that runs out of steps may have up to 50 meV left. The size correction (after Kumagai and Oba) uses a static permittivity of 8.7 to 10.2 by axis.", "Where Eu has a partly filled d or f shell, its levels are less sure, since r²SCAN misplaces such a shell. Spin–orbit coupling is left out, though it is strong in the f shell of Eu.", "Each charge's spin was set by Hund's rule. Only the nearest neighbours are listed, so longer bonds may be left out.", "The remaining notes are on the crystal's structure and ground state.", "r²SCAN puts Cu's and Ag's filled d levels too high, so such a compound's gap is typically 0.6 to 1.1 eV too narrow, and can close."], "caution": "Some of these results are doubtful; see the notes after them.", "structure": {"cell": {"a": 13.061, "b": 5.675, "c": 5.685, "beta": 115.06}, "sites": [["Ag", "4c", 0.2498, 0, 0.2875], ["Cd", "2a", 0, 0.5184, 0], ["Si", "2b", 0, 0.0255, 0.5], ["Se", "4c", 0.1207, 0.7959, 0.8344], ["S", "4c", 0.1065, 0.2337, 0.3819]], "relaxed_in": "r²SCAN", "starting_structure": "a calculated one from the Open Quantum Materials Database"}, "values": {"host_band_gap_eV": 1.72, "stable_charges": [1, 0], "further_charges_may_be_stable": true, "transition_levels": [{"charges": "+1/0", "above_valence_band_eV": null, "below_conduction_band_eV": null}], "formation_energy_with_fermi_level_at_valence_band_top_eV": {"+1": null, "0": 0.81}, "formation_energy_with_fermi_level_in_mid_gap_eV": 0.81, "growth_for_these_energies": {"favours_the_defect": "most", "chemical_potentials_from_elements_at_0_K_eV": {"Eu": -4.49, "Cd": -1.08}, "in_equilibrium_with": ["the phases into which the crystal would decompose, in its place", "elemental Ag", "solid CdSe from the Materials Project", "solid SiS₂ from the Materials Project", "solid Ag₈SiSe₆ from Alexandria", "solid Ag₂CdSiS₄ (structure by analogy)", "solid Eu₃Si₂S₈ (structure by analogy)"]}, "unpaired_electrons": {"+1": 6, "0": 7}}, "ground_state": {"method": "r²SCAN", "program": "our DFT code", "energy_above_hull_meV_per_atom": 33, "magnetic_order": "none"}, "notes_on_the_results": {"notes": ["Aligned by the mean electrostatic potential, HSE06's valence-band top lies 0.44 eV below r²SCAN's, and its conduction-band bottom 0.20 eV above r²SCAN's, whose gap is 1.08 eV with the supercell's settings. Unless it is said below, a deep level stays put while those edges move, so its depth changes by that edge's shift.", "It isn't clear whether one of its orbitals shifts with a band edge from r²SCAN to HSE06, which leaves its donor level (between 1.27 and 1.71 eV below the conduction-band bottom) unsettled.", "At a charge of +1, with six unpaired electrons and 92% of the atoms' spin on one Eu, it has 2 S at 2.78 Å and 2 Se at 2.87 to 2.90 Å, where Cd had 2 S at 2.59 Å and 2 Se at 2.67 Å. At a charge of 0, with seven unpaired electrons and 99% of the atoms' spin on one Eu, it has 2 S at 2.82 Å and 2 Se at 2.95 Å, where Cd had 2 S at 2.59 Å and 2 Se at 2.67 Å.", "These energies put the crystal 33 meV per atom above its competing phases of other formulas, so it is taken as level with them, which narrows the chemical potentials' range or fixes them.", "At a charge of +1 the defect can capture an electron from the conduction-band bottom, which frees 1.27 eV. Its luminescence isn't settled, since its level (+1/0) turns on whether one of its orbitals moves with a band edge, which is in doubt, so these numbers are only for information. The atoms then move, by 4.1 amu^½ Å in mass-weighted distance, and give 0.11 eV to phonons, so the emission peaks at 1.17 eV. Of that relaxation, 0.07 eV is the correction for the cell's size, mostly for the ions' polarisation beyond it. The motion and its forces are only those within the cell. They relax too little within the cell for the phonons' energy to be told from noise, but by a classical estimate the band is 0.17 eV wide at half its height at 300 K. As it came, that energy is 27 meV, for a Huang–Rhys factor of 3.9, which is only for information. The two states' parabolas cross 3.2 eV up, which is the classical barrier to capture without light. Any error in HSE06's gap passes into these energies.", "These numbers aren't settled, and are only for information. With the Fermi level at the valence-band top, the formation energy came out at 0.37 eV at a charge of +1. Counted from the valence-band top, the runs put the level (+1/0) at 0.45 eV."]}, "run_times": {"this_property": ["Our DFT code, r²SCAN single point (8 atoms, 48 k-points): 9 s on 4 vCPUs (Intel Xeon 6975P-C).", "Our DFT code, HSE06 single point with band energies (8 atoms, 75 k-points, bands at 2 k-points): 75 s on 16 vCPUs (AMD EPYC).", "Our DFT code, r²SCAN single point with band energies (8 atoms, 5×5×5 k-mesh, bands at 4 k-points): 21 s on 4 vCPUs (AMD EPYC).", "Our DFT code, r²SCAN DFPT Γ-point phonons, permittivity and Born charges with their ground state (8 atoms, 128 k-points, further k-points of its own for the field's response): 4.7 min on 16 vCPUs (Intel Xeon).", "pydefect, finite-size charge corrections, 11 runs: 2 to 3 s each on 4 vCPUs (AMD EPYC), summing to 28 s.", "Its runs, timed or not, include those on the perfect crystal, and any on an element, but not those behind its hull of competing phases."]}}